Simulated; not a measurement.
{"fragment": "CH3CH2CH2CH3", "formula": "C4H10", "face": "hexagonal MoSi₂(10-11)", "about": "Part of a network of reactions for the thermal atomic layer deposition of MoSi2 on itself. The slab was cut from the crystal at rev-vdW-DF2's lattice (a = 4.612, c = 6.600 Å), and is 6.8 Å thick, with its lowest 45% of atoms held and Si outermost. In rev-vdW-DF2 it had the lowest surface energy, by only 0.7%, of 24 endings of 6 low-index faces that aren't polar, each in its smallest cell, at chemical potentials midway between those of the film's equilibria with its two neighbouring solids. In rev-vdW-DF2's tests of this slab with Cl, CO and an adatom, a finer k-mesh than the energies' moved an energy of adsorption by up to 0.02 eV (1.5%), a wider cell (where the site was the same) by 0.02 eV (1.3%), and more held layers by 0.03 eV (2.0%), where the percentages are of those energies' mean size. The solid MoSi2 of a cycle's reactions is the usual form, against which this one's static energy is +0.028 eV an atom in rev-vdW-DF2. The film is taken to be this form of the crystal, though it may grow in another, or be amorphous.", "method": "Plane-wave PAW DFT. rev-vdW-DF2 made the structures and vibrations, from starts that learned potentials proposed, and r²SCAN+rVV10, optB88-vdW and RPBE are single points on those structures. optB88-vdW is close kin to rev-vdW-DF2, so their agreement shows little, and RPBE has no dispersion, so it binds large fragments too weakly. A star marks what is adsorbed. Each fragment is alone in its cell on a clean face, where a film that grows is crowded and rough. Energies are electronic, with no zero-point energy unless they say so. The slab is Mo18Si42, with its lowest 27 atoms held, in a cell of 1.07 nm² by 25 Å, with a dipole correction. Its k-mesh is 2×2 shifted for structures and 3×3 for energies, which are extrapolated from a Gaussian smearing of 0.2 eV. Each energy had a search for lower electronic states. rev-vdW-DF2's also tested for a magnet, and the other methods have spin only where it found one. Free molecules and solids were relaxed in rev-vdW-DF2 too, in cells and meshes of their own, and each method has one cutoff for them and the slab. Atoms count as bonded within 1.22 times the sum of their covalent radii plus 0.1 Å, and hollows of different stacking aren't told apart. Wavenumbers are with the slab held still, so by the reduced mass the stretch of a bond to one of its atoms is too low, by up to about half where that atom is much the lighter.", "search": "The learned potential PET-MAD relaxed 112 starts, which were made by docking it at random sites. It then tried 64 changes to the lowest. Another learned potential relaxed 144 more starts. DFT relaxed 5 of the proposed structures.", "known_errors": ["Against 9 binding energies of H, O and small molecules on Ru, Rh and Ir, derived from measurements, the mean absolute error was 0.33 eV (29% of the mean size) in rev-vdW-DF2, 0.49 (43%) in r²SCAN+rVV10, 0.33 (29%) in optB88-vdW and 0.29 (25%) in RPBE. In rev-vdW-DF2, all of them were too strong. RPBE's error is mostly that of NH₃ and two alkanes, which it binds too weakly or not at all. In rev-vdW-DF2, 7 differences between them of over 0.2 eV (0.61 on average) were 25% off, and 100% had the right sign. So rev-vdW-DF2 missed our pass mark (0.2 eV and 25%, with differences under 50% off and 85% right in sign). Trends between faces are barely tested. No measured case had a halogen, a precursor or a large ligand, or was on Mo or a compound.", "A random 75 early fragments were searched again, about three times as hard and from another seed. In rev-vdW-DF2 that found a state over 0.1 eV lower (3% of a mean formation energy) in 6 of them, by at most 0.8 eV. The larger ones among them had had about 50 to 65 starts on PET-MAD, where later ones have 112."], "adsorption_energy_eV": {"reaction": "CH3CH2CH2CH3(g) → CH3CH2CH2CH3*", "rev-vdW-DF2": -0.4, "r²SCAN+rVV10": -0.39, "optB88-vdW": -0.5, "RPBE": 0.2, "range": "0.70 eV, 188% of their mean size (0.11 eV without RPBE)", "signs": "differ, but only by RPBE's"}, "formation_energy_eV": {"reaction": "4 CH4(g) → CH3CH2CH2CH3* + 3 H2(g)", "rev-vdW-DF2": 1.55, "r²SCAN+rVV10": 1.82, "optB88-vdW": 1.46, "RPBE": 2.58, "range": "1.12 eV, 60% of their mean size (0.36 eV without RPBE)", "signs": "agree"}, "desorption": {"about": "Whole, by detailed balance with an ideal gas, assuming that every collision sticks with no barrier, on 15 sites a nm². It may react sooner. The adsorbate's atoms vibrate harmonically on a rigid slab, with imaginary modes and those under 50 cm⁻¹ raised to that, which understates the entropy of what is loosely bound.", "°C": [200, 300, 400], "rev-vdW-DF2_zero_point_change_on_adsorbing_eV": 0.0, "free_energy_of_adsorption_at_10_Pa_eV": {"rev-vdW-DF2": [0.69, 0.91, 1.12], "r²SCAN+rVV10": [0.7, 0.92, 1.13], "optB88-vdW": [0.59, 0.81, 1.02]}, "log10_rate_constant_per_s": {"rev-vdW-DF2": [11.4, 12.0, 12.3], "r²SCAN+rVV10": [11.5, 12.1, 12.4], "optB88-vdW": [10.4, 11.1, 11.6], "range": [1.1, 1.0, 0.8]}, "unbound_at_this_structure_or_too_weakly_bound_for_a_rate_in": ["RPBE"]}, "in_rev-vdW-DF2": {"bonded": "no bond to the slab", "bonds_to_the_slab_Å": "none, and the nearest contact is 2.85 Å", "own_bonds_Å": {"C1–C5": 1.53, "C5–C8": 1.53, "C8–C11": 1.53}, "bader_charge_e": -0.04, "bader_charges_e": {"C1": 0.02, "C5": 0.05, "C8": 0.06, "C11": 0.02}, "work_function_eV": {"clean": 5.07, "with_it": 4.93}, "largest_move_of_a_slab_atom_Å": 0.01, "wavenumbers_cm-1": "18 35 40 53 56 77 141 221 253 261 417 707 779 824 926 950 999 1049 1133 1158 1242 1279 1285 1342 1356 1358 1422 1427 1435 1436 1445 1451 2889 2900 2906 2909 2923 2940 2970 2974 2995 2999", "structure_Å": "C1 0.00 0.00 3.10; H2 -0.21 1.07 2.94; H3 0.74 -0.31 2.33; H4 0.49 -0.11 4.08; C5 -1.27 -0.85 3.02; H6 -1.99 -0.51 3.79; H7 -1.77 -0.68 2.05; C8 -1.01 -2.34 3.20; H9 -0.47 -2.51 4.15; H10 -0.32 -2.69 2.40; C11 -2.29 -3.18 3.17; H12 -2.97 -2.89 3.99; H13 -2.08 -4.25 3.26; H14 -2.84 -3.02 2.22"}, "run_times": ["a search for a fragment's poses with the learned potential PET-MAD (74 atoms): 664 s on 16 vCPUs (Intel Xeon).", "relaxations with a learned potential, and not DFT (74 atoms): 26 s on one shared H100.", "rev-vdW-DF2 relaxation of a slab, 6 runs (60 to 74 atoms): 35 to 342 s each on 16 vCPUs (AMD EPYC, Intel Xeon).", "rev-vdW-DF2 single point on a slab, with a search for lower electronic states, 3 runs (60 to 74 atoms): 21 to 159 s each on 16 vCPUs (AMD EPYC, Intel Xeon).", "r²SCAN+rVV10 single point on a slab, with a search for lower electronic states, 2 runs (60 to 74 atoms): 74 to 94 s each on 16 vCPUs (AMD EPYC, Intel Xeon).", "optB88-vdW single point on a slab, with a search for lower electronic states, 2 runs (60 to 74 atoms): 31 to 38 s each on 16 vCPUs (AMD EPYC, Intel Xeon).", "RPBE single point on a slab, with a search for lower electronic states, 2 runs (60 to 74 atoms): 33 to 86 s each on 16 vCPUs (Intel Xeon).", "rev-vdW-DF2 force constants of an adsorbate by finite differences in the DFT code, 3 runs (74 atoms): 259 to 746 s each on 16 vCPUs (AMD EPYC, Intel Xeon)."]}